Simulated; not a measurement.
{"formula": "NaLiCoCl4", "space_group": "C2", "property": "band gap", "method": {"name": "HSE06, without phonons or spin–orbit coupling", "program": "dft", "known_error": "In our tests on 44 magnetic insulators of 3d metals, HSE06 missed the measured gap, mostly an edge of absorption, by 0.7 eV on average, and was usually too wide."}, "notes": ["Those differ slightly, which adds to the error of any difference between the runs, and can by itself fail a check.", "Whether the gap is direct is judged in the zone of the magnetic cell, which is twice as large as the crystal's primitive cell and folds its bands.", "Excitations within a partly filled d shell can absorb light far below this gap.", "The remaining notes are on the crystal's structure and ground state.", "r²SCAN+U+rVV10 can choose the wrong magnetic order, or give one to a crystal that really has none."], "structure": {"cell": {"a": 7.896, "b": 7.747, "c": 6.386, "beta": 127.84}, "sites": [["Na", "2a", 0, 0, 0], ["Li", "2a", 0, 0.4702, 0], ["Co", "2b", 0, 0.6838, 0.5], ["Cl", "4c", 0.2269, 0.5228, 0.4678], ["Cl", "4c", 0.2313, 0.7677, 0.9425]], "relaxed_in": "r²SCAN+U+rVV10 (U = 2.3 eV on Co)", "starting_structure": "a calculated one from the Alexandria database"}, "values": {"band_gap_eV": 4.54, "gap_type": "indirect, but nearly direct", "least_direct_gap_eV": 4.57, "sizes_of_the_largest_moments_within_atomic_spheres_μB": {"Co": 2.62}}, "ground_state": {"method": "r²SCAN+U+rVV10", "program": "dft", "energy_above_hull_meV_per_atom": 63, "band_gap_eV": 3.49, "magnetic_order": "antiferromagnetic"}, "notes_on_the_results": {"notes": ["The remaining notes are on the crystal's structure and ground state.", "The crystal's relaxation began in space group I-4 with 7 atoms in the primitive cell, and didn't keep that symmetry."]}, "run_times": {"this_property": ["HSE06 single point with band energies (14 atoms, 18 k-points, bands at 5 k-points, spin-polarised): 52 s on 16 vCPUs (Intel Xeon).", "PBEsol+U single point (14 atoms, 8 k-points, spin-polarised): 19 s on 4 vCPUs (Intel Xeon).", "PBEsol+U single point (14 atoms, 8 k-points, spin-polarised): 7 s on 16 vCPUs (Intel Xeon).", "PBEsol+U search for the lowest filling of the orbitals (14 atoms, 8 k-points, spin-polarised, light settings): 31 s on 4 vCPUs (Intel Xeon).", "HSE06 single point with band energies (14 atoms, 18 k-points, bands at 5 k-points, spin-polarised): 5.2 min on 16 vCPUs (Intel Xeon).", "Together these used 1.7 vCPU-hours."]}}